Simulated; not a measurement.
{"formula": "CuSbSe2", "space_group": "R3m", "property": "plasma frequency and Fermi velocity", "method": {"name": "r²SCAN+rVV10", "program": "The DFT code and BoltzTraP2 26.3.1", "known_error": "In our tests on 28 metals, its plasma frequencies missed the measured ones by 13% in the median and were mostly too high, most of all in the magnets Fe and FeSn, at 1.7 and 2.6 times the measured."}, "notes": ["BoltzTraP2 interpolated the bands from 266 irreducible k-points. The sums over the Fermi surface are at 300 K, without spin–orbit coupling. The plasma frequency is Drude's, unscreened. All electrons are taken to have one mean free path λ, which isn't calculated. Correlations that make electrons heavier are left out.", "The remaining notes are on the crystal's structure and ground state.", "r²SCAN+rVV10 puts Cu's and Ag's filled d levels too high, so such a compound's gap is typically 0.6 to 1.1 eV too narrow, and can close."], "caution": "The crystal's structure or ground state is in some doubt; see the notes after the results.", "values": {"plasma_frequency_eV": 2.21, "rms_fermi_velocity_1e5_m_per_s": 4.04, "resistivity_times_mean_free_path_1e-16_ohm_m2": 41.8, "lowest_plasma_frequency_eV": 1.6, "highest_plasma_frequency_eV": 2.46, "resistivity_times_mean_free_path_along_best_axis_1e-16_ohm_m2": 33.4, "resistivity_times_mean_free_path_along_worst_axis_1e-16_ohm_m2": 83.7}, "structure": {"cell": {"a": 3.944, "c": 20.765}, "sites": [["Cu", "3a", 0, 0, 0], ["Sb", "3a", 0, 0, 0.2402], ["Se", "3a", 0, 0, 0.4955], ["Se", "3a", 0, 0, 0.6907]], "relaxed_in": "r²SCAN+rVV10", "starting_structure": "a calculated one from the Alexandria database"}, "ground_state": {"method": "r²SCAN+rVV10", "program": "dft", "energy_above_hull_meV_per_atom": 131, "magnetic_order": "none"}, "notes_on_the_results": {"notes": ["The plasma frequency is 2.46 eV in the ab plane and 1.60 along c, with a root mean square of 2.21. On their own k-mesh, these sums have 0.27 states per eV and atom at the Fermi level.", "The resistivity times λ is 33.4 × 10⁻¹⁶ Ω m² in the ab plane and 83.7 along c, with a harmonic mean of 41.8.", "The remaining notes are on the crystal's structure and ground state.", "The crystal lies 131 meV per atom above another structure of this formula, one from the Materials Project in space group Pnma."]}, "run_times": {"this_property": ["r²SCAN+rVV10 single point with band energies, 3 runs (4 atoms, 500 k-points): from 25 s (bands at 98 k-points) to 37 s (bands at 320 k-points) on 4 vCPUs (Intel Xeon), summing to 95 s.", "BoltzTraP2, band interpolation and Boltzmann transport, 2 runs (4 atoms, 4 bands): 5 s (98 irreducible k-points) and 6 s (266 irreducible k-points) on 4 vCPUs (AMD EPYC).", "Together these used 7.1 vCPU-minutes."]}}